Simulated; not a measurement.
{"formula": "TlNbOBr4", "space_group": "C2", "property": "vacancy", "of": {"defect": "Br vacancy", "site": ["Br", "4c", 0.1421, 0.4896, 0.3358], "charge": 0}, "method": {"name": "r²SCAN+rVV10 supercell, relaxed in a fixed cell", "program": "dft", "known_error": "In 25 pure metals the vacancy's energy was 0.3 eV from the measured one on average and up to 1.1 eV off, and five vacancies other than O's in compounds with a gap were 0.2 to 1.1 eV too low; no alloy or metallic compound was checked, and of magnetic compounds only two oxides, whose O vacancies were 0.3 and 0.9 eV too high."}, "notes": ["It is in a supercell of 63 atoms that repeats every 11.9 Å.", "In the compound the chemical potential of Br is at most its element's, and wherever it is lower, the vacancy costs less by as much.", "This functional tends to spread electrons that may really be localised, with a distortion and a deep level, and no starting structure was made to localise a single one.", "Only the neutral defect was calculated, though in a crystal with a gap a charged one may cost less.", "An element's sites are numbered in the order in which the structure lists them.", "The values leave out spin–orbit coupling.", "The remaining notes are on the crystal's structure and ground state.", "The gap of a halide in r²SCAN+rVV10 is typically 25 to 35% too narrow, by our tests."], "structure": {"cell": {"a": 13.062, "b": 3.97, "c": 7.656, "beta": 107.62}, "sites": [["Tl", "2a", 0, 0, 0], ["Nb", "2b", 0, 0.5547, 0.5], ["O", "2b", 0, 0.9997, 0.5], ["Br", "4c", 0.1421, 0.4896, 0.3358], ["Br", "4c", 0.1467, 0.4902, 0.8084]], "relaxed_in": "r²SCAN+rVV10", "starting_structure": "a calculated one from the Materials Project"}, "values": {"formation_energy_with_its_atom_put_in_its_element_eV": 2.07, "the_same_with_no_atom_moved_eV": 2.73, "element_as": "solid Br₂ (space group Cmce)", "change_of_net_moment_muB": null}, "ground_state": {"method": "r²SCAN+rVV10", "program": "dft", "energy_above_hull_meV_per_atom": 0, "magnetic_order": "none"}, "notes_on_the_results": {"notes": ["Of the sites that DFT relaxed, the cheapest is Br1.", "Relaxing moves the nearest atom, Nb, by 0.39 Å outwards.", "It has no moment in this cell, where both spins share an odd number of electrons equally, though a lone vacancy would have at least one unpaired. A state with 1.0 μB lies 0.03 eV lower in this cell. It was set aside, since it lies higher once each has its estimated correction for band filling. That estimate is rough for such a vacancy, so its moment is unsure. The crystal's gap in r²SCAN+rVV10 is 1.30 eV, and the vacancy leaves 1.0 electrons in the conduction band or near it. Electrons or holes crowd the band of so small a cell, and an estimate of that, 0.11 eV, has been taken off the energy. Even so, the vacancy's energy can lie 0.5 eV from a lone one's.", "A learned potential (PET-OMat) gave DFT its first guesses, and found no other low minimum by pushing the atoms around this vacancy. From the undistorted crystal, DFT reached the same energy. Also relaxed: Br2, 0.07 eV higher (its largest move is Nb's 0.46 Å and its highest filled level lies about 1.3 eV above the valence band)."]}, "run_times": {"this_property": ["The learned potential PET-OMat, relaxations of a supercell with a vacancy (62 atoms, 2 defect positions): 90 s on 16 vCPUs (AMD EPYC).", "r²SCAN+rVV10 relaxation in a fixed cell, 9 runs (6 k-points): from 43 s (63 atoms, 7 steps) to 1.8 min (62 atoms, spin-polarised, 7 steps) on 16 vCPUs (AMD EPYC), summing to 11 min.", "r²SCAN+rVV10 single point, 12 runs (62 atoms): from 19 s (6 k-points) to 85 s (15 k-points, spin-polarised) on 16 vCPUs (AMD EPYC), summing to 8.4 min.", "r²SCAN+rVV10 single point, 2 runs (7 atoms): 10 s (54 k-points) and 13 s (135 k-points) on 4 vCPUs (AMD EPYC).", "Together these used 5.5 vCPU-hours.", "Its runs, timed or not, include those on the perfect crystal, but not any shared ones behind its element's energy."]}}